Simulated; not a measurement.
{"formula": "PbS", "space_group": "Fm-3m", "property": "point defect", "of": {"defect": "S on Pb's site"}, "method": {"name": "DD-RSH-CAM supercell at one k-point, with the atoms relaxed from where r²SCAN+rVV10 left them after a search in PBEsol, and corrected for its size, with r²SCAN+rVV10's changes of energy in a larger supercell of 128 atoms", "program": "VASP 6.6.1, with our DFT code for the band gap and the permittivities, and pydefect 0.10.1 for the correction", "known_error": "This sort of defect wasn't checked systematically, but donors' levels deeper than 0.1 eV were 0.4 eV from measured ones on average, and anion vacancies' 0.2 eV; those tests had no larger supercell and no relaxation in the hybrid."}, "notes": ["Charges from +2 to 0 were calculated, in a supercell of 54 atoms whose images lie 12.6 Å apart. There, at one mean-value k-point, away from Γ, VASP relaxed eight defect structures with PBEsol, and then, with r²SCAN+rVV10, the best at each charge that the defect held. A relaxation stops, often at its first step in the second functional, once it is predicted to gain under 4 meV more in the first or 8 meV in the second, and that gain is counted. One that runs out of steps may have up to 50 meV left. The size correction (after Kumagai and Oba) uses a static permittivity of over 200.", "The remaining notes are on the crystal's structure and ground state.", "The ground state's two gaps alone don't show whether spin–orbit coupling has inverted the bands.", "Without spin–orbit coupling, the gap in r²SCAN+rVV10 of a compound of Pb, Bi or Po can be far wider than the real one, as it is in PbTe and Bi₂Te₃.", "With spin–orbit coupling a gap in r²SCAN+rVV10 is usually too narrow, unless the bands are inverted, so it needn't be nearer the real one than the gap without."], "caution": "Some of these results are doubtful; see the notes after them.", "structure": {"cell": {"a": 5.941}, "sites": [["Pb", "4a", 0, 0, 0], ["S", "4b", 0.5, 0.5, 0.5]], "relaxed_in": "r²SCAN+rVV10", "starting_structure": "a measured one from the Crystallography Open Database"}, "values": {"host_band_gap_eV": 0.57, "stable_charges": [0], "further_charges_may_be_stable": true, "transition_levels": []}, "ground_state": {"method": "r²SCAN+rVV10", "program": "our DFT code", "energy_above_hull_meV_per_atom": 0, "magnetic_order": "none"}, "notes_on_the_results": {"notes": ["VASP then relaxed the perfect cell and three of the defect's structures in DD-RSH-CAM, on the same lattice but without dispersion forces. The perfect cell's atoms hardly moved. The valence-band top is the perfect cell's highest level, moved by r²SCAN's step from its k-point to the true top, and the gap of 0.6 eV is DD-RSH-CAM's by our DFT code. These values leave out spin–orbit coupling, which narrows the ground state's gap by 0.48 eV. DD-RSH-CAM's share of exact exchange falls from 100% at short range to 7% at long range, which is the inverse of the crystal's electronic permittivity, and is half way between at 0.4 Å.", "With r²SCAN+rVV10, VASP also relaxed the states that are stable or nearly so in a larger supercell, of 128 atoms whose images lie 16.8 Å apart, and corrected them likewise. That changed their energies by +0.47 eV at +2, +0.34 eV at +1 and +0.27 eV at 0. DD-RSH-CAM wasn't run in that cell, and its energies at those charges are given the same changes.", "The defect is neutral at every Fermi level, with no level found in the gap. No positive state was found to be stable in the gap (though the crossing (+1/0) lies only 0.02 eV inside the valence band). No negative state was found to be stable in the gap.", "Counting from the valence-band top, the study from r²SCAN+rVV10's energies, in HSE06's gap of 0.8 eV, has no level in the gap.", "At a charge of 0, it has 2 S at 2.05 to 2.07 Å, where Pb had 6 S at 2.97 Å, and lies 1.0 Å off the site.", "At a charge of +2 it can rearrange, but the best such structure that was found misses being stable by 0.25 eV where it comes nearest: it has 3 S at 2.00 to 3.15 Å, where Pb had 6 S at 2.97 Å, and lies 0.7 Å off the site.", "The defect's own relaxation in DD-RSH-CAM gained 0.03 eV at +2, 0.03 eV at +1 and 0.03 eV at 0.", "No run was made at a negative charge, since the search stops where PBEsol shows no level of the defect's own for more electrons, so such a state isn't ruled out. Not every starting structure settled in the search for a distortion that traps an electron at a charge of +2, so a lower state at a charge of +1 may have been missed.", "Places off the site weren't searched at a charge of +2, and so small an ion may lie lower at one. Only the nearest neighbours are listed, so longer bonds may be left out."]}, "run_times": {"this_property": ["Our DFT code, r²SCAN DFPT permittivity and Born charges with their ground state (2 atoms, 9×9×9 k-mesh, 9×9×9 k-mesh for the density and further k-points of its own for the field's response): 19 s on 4 vCPUs (Intel Xeon 6975P-C).", "Our DFT code, RPA@r²SCAN dielectric matrix at one q-point with its ground state (2 atoms, 2×2×2 k-mesh, 471 empty bands, 150 eV screening cutoff): 3 s on 4 vCPUs (AMD EPYC).", "Our DFT code, DD-RSH-CAM single point (2 atoms, 7×7×7 k-mesh): 9 s on 16 vCPUs (AMD EPYC).", "Our DFT code, DD-RSH-CAM's screened stand-in single point with band energies (2 atoms, 7×7×7 k-mesh, bands at 1 k-point): 12 s on 16 vCPUs (AMD EPYC).", "Our DFT code, r²SCAN single point, 2 runs (2 atoms): 3 s (6×6×6 k-mesh) and 3 s (9×9×9 k-mesh) on 4 vCPUs.", "Our DFT code, r²SCAN single point with band energies, 3 runs (2 atoms): from 2 s (432 k-points, bands at 12 k-points) to 4 s (7×7×7 k-mesh, bands at 4 k-points) on 4 vCPUs (AMD EPYC), summing to 10 s.", "Our DFT code, HSE06 single point with band energies (2 atoms, 7×7×7 k-mesh, bands at 1 k-point): 10 s on 16 vCPUs (AMD EPYC).", "Our DFT code, r²SCAN DFPT Γ-point phonons, permittivity and Born charges with their ground state (2 atoms, 9×9×9 k-mesh, 9×9×9 k-mesh for the density and further k-points of its own for the field's response): 24 s on 4 vCPUs (AMD EPYC).", "Our DFT code, r²SCAN DFPT Γ-point phonons with their ground state (2 atoms, 14×14×14 k-mesh): 8 s on 16 vCPUs (AMD EPYC).", "pydefect, finite-size charge corrections, 10 runs: 2 s each on 4 vCPUs (AMD EPYC), summing to 20 s.", "Its runs, timed or not, include those on the perfect crystal, and the semilocal search for the defect's structures."]}}